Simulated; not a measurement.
{"formula": "KUSi2O7", "space_group": "P4/mbm", "property": "refractive index and optical absorption", "method": {"name": "r²SCAN+U by independent particles, moved to HSE06's gap, without excitons, local fields, phonons or spin–orbit coupling", "program": "dft", "known_error": "We have no test on magnets, and in our tests on 54 other crystals with direct gaps over 1.2 eV, it missed the refractive index measured below the gap by 3% on average."}, "notes": ["In a magnet one shift for all transitions is crude, and those within an ion's own shell, which colour many such crystals, are missing. With uranium, spin–orbit coupling could lower the edge by anything from almost nothing to about 1.2 eV, and no value from this spectrum is corrected for that. If p, d or f levels of uranium form a band edge, spin–orbit coupling mixes them, which can brighten a weak or forbidden transition, though not one that parity forbids. r²SCAN+U misplaces the f levels of uranium, so the transitions from or to them are unreliable.", "Spin–orbit coupling, which is left out, splits a partly filled f shell, and may change the gap and this spectrum markedly.", "The onsets share the error of HSE06's gap. We have no test on such magnets, and in our tests on four magnetic dioxides of actinides HSE06 missed the measured gap by 0.3 eV on average.", "The remaining notes are on the crystal's structure and ground state.", "The ground state's moments on uranium are the spins alone, without the orbital moments that spin–orbit coupling brings. The real moments on uranium, and their order, may be quite different, or they may vanish.", "In our tests on UO₂, CeO₂ and CeF₃, the gap in r²SCAN+U was about 1 to 3 eV too narrow (against the measured gaps in Chen and Kaltsoyannis, J. Phys. Chem. C 126, 11426, 2022; Lukens et al., Chemical Science, 2023; and Itoh et al., Journal of Luminescence, 2009).", "With spin–orbit coupling a gap in r²SCAN+U is usually too narrow, so it needn't be nearer the real one than the gap without.", "r²SCAN+U can choose the wrong magnetic order, or give one to a crystal that really has none."], "caution": "The crystal's structure or ground state is in some doubt; see the notes after the results.", "structure": {"cell": {"a": 9.192, "c": 8.293}, "sites": [["K", "4g", 0.1801, 0.6801, 0], ["U", "4e", 0, 0, 0.2503], ["Si", "8k", 0.3804, 0.8804, 0.3054], ["O", "2a", 0, 0, 0], ["O", "2b", 0, 0, 0.5], ["O", "4f", 0, 0.5, 0.243], ["O", "4h", 0.3785, 0.8785, 0.5], ["O", "16l", 0.0728, 0.2249, 0.2319]], "relaxed_in": "r²SCAN+U (U = 1 eV on uranium)", "starting_structure": "a measured one from the Crystallography Open Database"}, "values": {"refractive_index_at_long_wavelengths": 1.69, "electronic_permittivity": 2.84, "refractive_index_at_589_nm": 1.71, "refractive_index_at_589_nm_by_polarisation": {"across c": 1.69, "along c": 1.76}, "birefringence_at_long_wavelengths": 0.072, "birefringence_at_589_nm": 0.077, "abbe_number": 38, "onset_of_direct_absorption_at_1_per_μm_eV": 5.22, "onset_above_band_gap_eV": 1.21, "onset_of_direct_absorption_at_10_per_μm_eV": 5.41, "direct_absorption_at_589_nm_per_μm": 0, "efficiency_of_an_ideal_solar_cell_0.5_μm_thick_by_direct_absorption_percent": 0.0}, "ground_state": {"method": "r²SCAN+U", "program": "dft", "energy_above_hull_meV_per_atom": 0, "magnetic_order": "antiferromagnetic"}, "notes_on_the_results": {"notes": ["Every transition is moved up by 1.31 eV, which makes the least direct gap 4.01 eV, as in HSE06. That is also its band gap.", "The transition across r²SCAN+U's least direct gap, at M, is forbidden or nearly so: its Kane energy 2|p|²/m is under 0.01 eV. The first transition at that point whose mean Kane energy is 1 eV or more lies 1.65 eV higher.", "Direct absorption that is under 1 per μm, but can still matter in a thick piece, begins at the least direct gap of 4.01 eV.", "Up to 11 eV, the mean ε₂, smoothed by 0.1 eV, has 5 peaks, of which the lowest in energy and the most prominent are 2.2 at 5.7 eV, 1.7 at 6.6 eV, 1.9 at 7.5 eV and 3.0 at 10.3 eV.", "The remaining notes are on the crystal's structure and ground state.", "The ground state's band edges weren't searched for again with spin–orbit coupling, so its gap with that may be too wide."]}, "run_times": {"this_property": ["HSE06 single point with band energies, 2 runs (44 atoms, 3×3×3 k-mesh, bands at 5 k-points, spin-polarised): 11 to 14 min each on 32 vCPUs (AMD EPYC).", "PBEsol+U single point, 2 runs (44 atoms, 4 k-points, spin-polarised): 28 to 32 s each on 4 vCPUs (AMD EPYC).", "PBEsol+U search for the lowest filling of the orbitals (44 atoms, 4 k-points, spin-polarised, light settings): 94 s on 4 vCPUs (AMD EPYC).", "r²SCAN+U single point with independent-particle optics, 2 runs (44 atoms, 54 k-points, spin-polarised): 3.5 min (1 k-point for the optics, 120 empty bands) and 43 min (191 empty bands, k·p interpolation between the k-points) on 16 vCPUs (AMD EPYC).", "Together these used 26 vCPU-hours."]}}